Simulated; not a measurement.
{"property": "core-level binding energies and their shifts (XPS)", "surface": "Ir(111), with a quarter layer of O in fcc hollows (2×2)", "species": "SiMe2(NMe2)2 (bis(dimethylamino)dimethylsilane), adsorbed whole. 2 of its H are each bonded to 1 Ir of the surface.", "structure_from": "r²SCAN+rVV10 in our DFT code relaxed it, after a search with a learned potential. It's the lowest structure found in which the adsorbate stays whole, and its reactions, which may lead lower, weren't searched for. In that functional it lies at -1.66 eV from the clean slab and the free adsorbate.", "series": ["Core levels after adsorption of SiMe2(NMe2)2 on metals with adsorbed O, changing the metal, with its usual cover of O"], "slab": "The slab was cut from the bulk crystal, with 4 atomic layers. The lowest 2 are held at the bulk's places. Here its cell has 64 Ir, 4 O, Si, 6 C, 18 H and 2 N in all, on 1.02 nm², which makes 0.98 of the added species per nm².", "definition": "A binding energy is the energy that takes one electron out of that atom's core shell, with the other electrons relaxed and the nuclei held, as in the main line of an X-ray photoelectron spectrum (XPS). It counts from the Fermi level. For a shift from a gas, the clean face's work function is added. A shift is this line less the other, so that a positive one is a higher binding energy. Its initial-state part is the change in the depth of the shell's Kohn–Sham level without a hole, and its final-state part is the rest, which is negative where the hole is better screened. Satellites, multiplets and vibrations are left out.", "method": "Plane-wave PAW DFT in VASP 6.6.1, in r²SCAN, RPBE and PBEsol, all on that one structure, with a cutoff of 450 eV, real-space projectors, Gaussian smearing of 0.15 eV, a shifted 3×3 mesh, and the Coulomb kernel cut off across the vacuum. The PAW files are Ir, O, Si_GW, C, H and N_GW. Each energy is the difference of two self-consistent total energies, with and without the hole (ΔSCF). The hole is spherical and has no spin, and the rest of the core is frozen. The runs have no spin. The electron goes to the Fermi level. Our own classical correction, for a charge and its mirror image with the calculated dipole, takes out the repulsion of the hole's periodic images. Charges are Bader's, from critic2, and count the hole's own. They're only a rough guide to a shift, since a hole makes its atom's basin swell, and the border between two atoms of one element moves easily. So a species' gain of Bader electrons overstates what the hole draws from the slab, most of all where its atom is bonded to the surface. A bond here is a distance within about 0.4 Å of the sum of two covalent radii.", "scale": "The calculation gives only differences, so each functional is made to match one measured line of each element, which no shift depends on: Si 2p3/2 at 107.1 eV in SiH4 gas (our estimate from the 107.3 eV that Ozaki et al., 2016 give for Si 2p, which we take for the doublet's centre); N 1s at 405.52 eV in NH3 gas (as given by Jana and Herbert, 2023); C 1s at 290.84 eV in CH4 gas (as given by Wang and Chong, 2025); Ir 4f7/2 at 60.8 eV from the Fermi level in iridium (as given by the X-Ray Data Booklet).", "known_errors": "Our lab check was on faces of metals, clean and with atoms or small molecules. r²SCAN missed 19 measured shifts of the substrate's own top atoms by 0.07 eV on average, or 20% of their mean size (RPBE by 0.06 eV and PBEsol by 0.06 eV), and by 0.1 at most, and had the right sign in 15 of the 15 of 0.2 eV or more. It missed 34 binding energies by 0.20 eV on average, or 0.05% (RPBE by 0.26 eV and PBEsol by 0.27 eV), and by 0.7 at most. In a change of those from one species or surface to another it missed by 0.29 eV, or 23% of the changes' mean size. That met our own marks. It had no case like this one, with such a species on this sort of substrate, so these values' errors may be larger. On the molecules by which we chose the PAW files, r²SCAN's shifts differed on average from those of all-electron PySCF, whose whole core relaxes, by 0.18 eV for Si (7%; 6 molecules; 0.11 eV in the final-state part alone), 0.04 eV for N (1%; 8 molecules; 0.02 eV in the final-state part alone) and 0.05 eV for C (1%; 10 molecules; 0.03 eV in the final-state part alone). No all-electron calculation has tested the frozen core of Ir. In tests on Al, Cu or Ru, a line moved by 0.02 eV on average and 0.07 at most with the holes twice as far apart, at the same coverage (6 holes, in PBEsol); by 0.01 eV on average and 0.02 at most with a finer k-mesh (6 holes, in PBEsol); by 0.04 eV on average and 0.14 at most with a cutoff of 600 eV and exact projectors (6 holes, in r²SCAN). At the top of a tall species the holes' distance moved one by 0.11 eV. No thicker slab of a metal was tested. No shift of a surface species from a free molecule was checked against measurements, and such a one also has the error of the face's vacuum level. The lines are for this coverage, and include the field of the species in the other cells. In three PBEsol tests outside metals, a quarter of the coverage moved a line by 0.14 to 0.37 eV, or 14 to 27% of the species' change to the vacuum level. A line also depends on its structure: bonds 0.02 Å shorter moved one molecule's Hf 4f by 0.22 eV.", "substrate": {"about": "Its own lines are of a hole in a supercell of 64 atoms of the bulk crystal, at the slab's calculated lattice. The scales' crystals have lattices of their own, so even a pure metal's line can differ a little from the one that sets its scale.", "binding_energy_eV": {"Ir 4f7/2": {"r²SCAN": 60.81, "RPBE": 60.81, "PBEsol": 60.81}}, "clean_face's_work_function_eV": {"r²SCAN": 5.71, "RPBE": 5.47, "PBEsol": 5.73}, "work_function_with_the_species_in_r²SCAN_eV": 3.98}, "lines": [{"line": "Si 2p3/2", "atom": "Si1", "which_is": "Si in SiMe2(NMe2)2, bonded to 2 N and 2 C", "atoms_like_it_with_itself": 1, "bond_lengths_ang": {"N": [1.75, 1.76], "C": [1.85, 1.87]}, "height_over_the_clean_face's_outermost_heavy_atom_ang": 3.1, "doubt": "With a hole in every cell the work function is under 2 eV, so the species probably draws too many electrons. In one such test, putting the holes twice as far apart cut those by 30%, and the line by 0.11 eV.", "binding_energy_eV": {"r²SCAN": 100.94, "RPBE": 100.97, "PBEsol": 100.91}, "shifts": [{"from": "free SiMe2(NMe2)2's Si bonded to 2 N and 2 C", "eV": {"r²SCAN": 0.71, "RPBE": 0.59, "PBEsol": 0.74}, "initial-state_part_in_r²SCAN_eV": 2.37, "final-state_part_in_r²SCAN_eV": -1.66}], "in_r²SCAN": {"bader_charge_without_and_with_the_hole_e": [2.93, 2.47], "species'_gain_of_bader_electrons_with_the_hole": 0.52, "correction_for_the_hole's_images_already_included_eV": -0.17}}, {"line": "N 1s", "atom": "N2", "which_is": "N in SiMe2(NMe2)2, bonded to 2 C and Si", "atoms_like_it_with_itself": 2, "bond_lengths_ang": {"C": [1.4, 1.46], "Si": [1.75]}, "height_over_the_clean_face's_outermost_heavy_atom_ang": 2.5, "binding_energy_eV": {"r²SCAN": 398.22, "RPBE": 398.28, "PBEsol": 398.38}, "shifts": [{"from": "free SiMe2(NMe2)2's N bonded to 2 C and Si", "eV": {"r²SCAN": 0.28, "RPBE": 0.15, "PBEsol": 0.3}, "initial-state_part_in_r²SCAN_eV": 2.61, "final-state_part_in_r²SCAN_eV": -2.33}], "in_r²SCAN": {"bader_charge_without_and_with_the_hole_e": [-1.54, -1.35], "species'_gain_of_bader_electrons_with_the_hole": 0.53, "correction_for_the_hole's_images_already_included_eV": -0.09}}, {"line": "C 1s", "atom": "C3", "which_is": "C in SiMe2(NMe2)2, bonded to 3 H and N", "atoms_like_it_with_itself": 2, "bond_lengths_ang": {"H": [1.09, 1.1, 1.1], "N": [1.46]}, "height_over_the_clean_face's_outermost_heavy_atom_ang": 2.6, "binding_energy_eV": {"r²SCAN": 285.43, "RPBE": 285.49, "PBEsol": 285.42}, "shifts": [{"from": "free SiMe2(NMe2)2's C bonded to 3 H and N (the mean of 2 such atoms, at 291.07 eV in r²SCAN)", "eV": {"r²SCAN": 0.07, "RPBE": -0.04, "PBEsol": 0.1}, "initial-state_part_in_r²SCAN_eV": 1.85, "final-state_part_in_r²SCAN_eV": -1.78}], "in_r²SCAN": {"bader_charge_without_and_with_the_hole_e": [0.3, -0.74], "species'_gain_of_bader_electrons_with_the_hole": 0.46, "correction_for_the_hole's_images_already_included_eV": -0.11}}, {"line": "C 1s", "atom": "C4", "which_is": "C in SiMe2(NMe2)2, bonded to 3 H and N", "atoms_like_it_with_itself": 2, "bond_lengths_ang": {"H": [1.09, 1.09, 1.19], "N": [1.4]}, "height_over_the_clean_face's_outermost_heavy_atom_ang": 1.8, "binding_energy_eV": {"r²SCAN": 284.74, "RPBE": 284.75, "PBEsol": 284.75}, "shifts": [{"from": "free SiMe2(NMe2)2's C bonded to 3 H and N", "eV": {"r²SCAN": -0.55, "RPBE": -0.7, "PBEsol": -0.5}, "initial-state_part_in_r²SCAN_eV": 2.47, "final-state_part_in_r²SCAN_eV": -3.02}], "in_r²SCAN": {"bader_charge_without_and_with_the_hole_e": [0.43, -0.71], "species'_gain_of_bader_electrons_with_the_hole": 0.57, "correction_for_the_hole's_images_already_included_eV": -0.02}}, {"line": "C 1s", "atom": "C5", "which_is": "C in SiMe2(NMe2)2, bonded to 3 H and Si", "atoms_like_it_with_itself": 2, "bond_lengths_ang": {"H": [1.09, 1.09, 1.1], "Si": [1.85]}, "height_over_the_clean_face's_outermost_heavy_atom_ang": 2.7, "binding_energy_eV": {"r²SCAN": 284.18, "RPBE": 284.29, "PBEsol": 284.24}, "shifts": [{"from": "free SiMe2(NMe2)2's C bonded to 3 H and Si", "eV": {"r²SCAN": 0.31, "RPBE": 0.21, "PBEsol": 0.34}, "initial-state_part_in_r²SCAN_eV": 1.88, "final-state_part_in_r²SCAN_eV": -1.57}], "in_r²SCAN": {"bader_charge_without_and_with_the_hole_e": [-0.83, -1.42], "species'_gain_of_bader_electrons_with_the_hole": 0.45, "range_of_the_like_atoms'_initial-state_shifts_from_this_one_eV": [0.0, 0.07], "correction_for_the_hole's_images_already_included_eV": -0.15}}, {"line": "Ir 4f7/2", "atom": "Ir6", "which_is": "surface Ir bonded to H and 9 Ir", "atoms_like_it_with_itself": 2, "bond_lengths_ang": {"H": [1.87], "Ir": "2.70 to 2.72"}, "height_over_the_clean_face's_outermost_heavy_atom_ang": -1.2, "binding_energy_eV": {"r²SCAN": 60.27, "RPBE": 60.27, "PBEsol": 60.29}, "shifts": [{"from": "the substrate's own line", "eV": {"r²SCAN": -0.54, "RPBE": -0.53, "PBEsol": -0.51}, "initial-state_part_in_r²SCAN_eV": -0.57, "final-state_part_in_r²SCAN_eV": 0.03}], "in_r²SCAN": {"bader_charge_without_and_with_the_hole_e": [-0.04, -0.2], "correction_for_the_hole's_images_already_included_eV": 0.0}}], "agreement_of_the_functionals": {"shifts_whose_sign_they_agree_on": 5, "shifts_whose_sign_they_disagree_on": 0, "other_shifts_within_0.1_eV_of_zero_in_one_or_more": 1, "their_mean_span": "0.13 eV, or 32% of the shifts' mean size"}, "clean_face's_top_atoms'_binding_energies_in_r²SCAN_eV": ["Ir bonded to O and 9 Ir, 1.2 Å deep: 60.71", "Ir bonded to 9 Ir, 1.3 Å deep: 60.08", "Ir bonded to 12 Ir, 3.4 Å deep: 60.88"], "structure": {"about": "In Å, with z along the outward normal. The atoms with lines are numbered, and the rest of the species and the slab's nearest atoms follow.", "cell_ang": [[10.844, 0.0, 0.0], [-5.422, 9.391, 0.0], [0.0, 0.0, 24.0]], "atoms": ["Si1 0.00 0.00 0.00", "N2 1.35 0.94 -0.61", "C3 2.72 0.49 -0.44", "C4 1.24 2.14 -1.33", "C5 -1.57 0.91 -0.37", "Ir6 1.56 2.23 -4.32", "C 0.31 -0.17 1.83", "H 0.36 0.82 2.30", "H -0.50 -0.73 2.31", "H 1.24 -0.68 2.07", "H -2.43 0.39 0.06", "H -1.75 1.02 -1.45", "H -1.54 1.91 0.07", "C -1.24 -2.13 -1.33", "N -0.15 -1.64 -0.59", "C 0.92 -2.62 -0.42", "H -1.53 -3.15 -1.05", "H -2.09 -1.46 -1.37", "H -0.93 -2.29 -2.47", "H 1.62 -2.29 0.35", "H 1.48 -2.76 -1.36", "H 0.51 -3.58 -0.12", "H 2.77 -0.36 0.24", "H 3.35 1.29 -0.03", "H 3.16 0.18 -1.40", "H 0.24 2.55 -1.35", "H 1.52 1.97 -2.47", "H 1.99 2.88 -1.03", "Ir -1.14 -2.46 -4.32", "O -3.85 -0.89 -3.05", "O -1.14 3.79 -3.05", "O 1.55 -0.89 -3.08", "Ir 2.91 3.01 -6.52", "Ir 1.57 0.67 -6.53", "Ir 0.22 3.01 -6.53", "Ir 0.14 -0.07 -4.30", "Ir 2.86 4.61 -4.28", "Ir 4.28 2.18 -4.28", "Ir -1.16 2.18 -4.29", "Ir 0.26 4.62 -4.28", "Ir 2.99 -0.09 -4.29", "Ir 1.58 -2.53 -4.29", "Ir -2.46 -0.07 -4.29", "O 4.27 3.80 -3.05", "Ir 0.27 -4.79 -4.28", "Ir 1.56 6.87 -4.28"]}, "run_times": ["the ground state of a slab in VASP, in PBEsol and then RPBE and then r²SCAN (95 atoms): 1,735 s on 16 vCPUs (AMD EPYC).", "a core hole of a slab in VASP, in PBEsol and then RPBE and then r²SCAN, 6 runs (95 atoms): 1,721 to 2,748 s each on 16 vCPUs (AMD EPYC)."]}